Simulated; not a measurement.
{"material": "amorphous SiO₂/largely crystalline HfO₂ with an oxide layer of 50% Gd and 50% Ho", "family": "dipole layers between amorphous silica and largely crystalline hafnia", "design": {"dopant": "Ho", "codopant": "Gd", "share": 50}, "added_cations_1e14_per_cm2": {"Gd": 3.63, "Ho": 3.63}, "method": "Learned potentials made this structure. NEP89 quenched the two films, and PET-MAD relaxed them, and then, with every mass set to 25 u, melted the middle of the stack at 5000 K, held it at 3200 K for 4.5 ps, cooled it to 1400 K in 9 ps and then to 100 K, and relaxed it. r²SCAN in VASP at 420 eV (PAW, Γ point, dipole correction) then relaxed it for up to 12 steps, towards 0.12 eV/Å. Atoms tagged 0 stayed where the potentials put them, and those tagged 2 moved as one body. A threshold shift is the vacuum step of a blank, which is the same stack with a layer of HfO₂, less this stack's. The learned potential is poor for open 4f shells, so it melted Y in place of Gd, and only the DFT relaxation tells the two apart. There Gd is trivalent, with its 4f electrons held in the core, so their levels are left out of the gap. The learned potential is poor for open 4f shells, so it melted Y in place of Ho, and only the DFT relaxation tells the two apart. There Ho is trivalent, with its 4f electrons held in the core, so their levels are left out of the gap. Our DFT code has no PAW file of Eu, Gd or Yb with 4f in the core, so VASP calculated these cells. The undoped ones are our DFT code's.", "check_against_measurements": "This method missed its check: for six elements, differences between mean shifts were 0.32 V off, where 0.25 was allowed and predicting no change gives 0.44. That supports a large change's direction, and not its size. The other quantities are unchecked. Measured with Gd alone, in other stacks: about −0.35 V from a cap of unknown dose, though +0.11 V without the gate's silicon overlayer (Caraveo-Frescas et al., Applied Physics Letters, 2012). No measured shift was compared for Ho.", "limits": "There is no silicon channel, gate metal or fixed charge, and the layer was put at the interface by hand. The potentials have no explicit long-range electrostatics. PET-MAD's energies favour large dipoles more than r²SCAN's do, so it probably exaggerates differences between layers. The slab's free faces can set its gap. The melt's height is fixed by an assumed volume for each oxide, which the added thickness mostly repeats.", "note": "This is one small glass. Its step scatters from glass to glass by 0.6 to 1.2 V, depending on the layer, so only the mean of many is a prediction. A state's shares are of its weight inside VASP's PAW spheres, and another division would give other shares.", "caution": "Some of these results are doubtful; see the notes after them.", "zero_of_the_shifts": "The blank only adds HfO₂ to HfO₂, which should shift nothing, yet its vacuum step lies 0.26 ± 0.05 V from that of the stack with no layer, for an unknown cause. So the zero of these shifts is unsure by about that much, and those from the blank were mostly more negative than the measured ones.", "threshold_shift_of_all_cells_V": {"mean": -0.358, "standard_error": 0.07, "cells": 127, "mean_from_the_stack_with_no_layer": -0.099}, "r2SCAN": {"vacuum_step_hafnia_less_silica_eV": 0.62, "slab_gap_eV": 2.388, "highest_filled_state_shares": {"O": 0.87, "Si": 0.0, "Hf": 0.11, "Gd": 0.02, "Ho": 0.0}, "lowest_empty_state_shares": {"O": 0.55, "Si": 0.42, "Hf": 0.0, "Gd": 0.02, "Ho": 0.0}, "threshold_shift_V": -2.002, "largest_force_left_eV_per_angstrom": 0.152, "dopants": {"Gd": {"effective_coordination_number": 4.68, "oxygen_bond_angstrom": 2.275, "share_of_its_oxygens_on_Si": 0.31, "share_of_its_oxygens_on_Hf": 0.69}, "Ho": {"effective_coordination_number": 5.35, "oxygen_bond_angstrom": 2.251, "share_of_its_oxygens_on_Si": 0.17, "share_of_its_oxygens_on_Hf": 0.83}}, "Si_O_Si_bridges": 41, "oxygens_on_one_Si": 13, "O_O_bonds": 0}, "structure_from_the_learned_potentials": {"cell_angstrom": [10.5, 10.5, 29.0], "elements": "O O O O O O O O Si O Si O O O Si O Si O O Si O Si O O Si Si Si O O O Si O O O Si O Si O O O Si O O O O O O O O Si Si Si Si O Si O O O O Si O O Si O Si O Si O O O Si Si Hf O O Hf Hf O O O O Hf O O O O O Hf O Hf O O O O Hf O O Hf O Hf O Hf O O O O O O Hf O O O O Hf Hf Hf O Hf O O Hf O O O Hf O Hf O O O Hf Hf O O Hf O Hf O O O Hf O Hf O O Gd O O O Ho O O O O Gd Gd Ho Ho O O O Gd Ho O", "tags": "00101010110110110010100000011110010101010110100010100010111100111010101121212222121221211112112121121212221122221211212211212212212211211112121111111111111111111111", "positions_angstrom": [[5.346, 7.885, 5.356], [6.791, 5.822, 5.757], [9.201, 0.183, 9.938], [0.037, 2.566, 6.572], [6.16, 6.471, 11.698], [3.437, 4.273, 7.991], [8.627, 5.691, 12.122], [1.665, 0.792, 5.604], [2.905, 9.223, 10.525], [6.489, 0.813, 10.168], [1.586, 2.216, 6.366], [7.355, 5.007, 9.83], [1.3, 9.598, 10.126], [2.336, 8.826, 7.103], [7.764, 0.415, 9.345], [1.953, 3.436, 9.987], [7.77, 0.373, 6.205], [4.191, 5.452, 5.733], [8.906, 0.283, 19.427], [1.474, 7.513, 7.579], [10.004, 10.169, 12.396], [8.383, 5.905, 6.026], [7.542, 0.557, 7.801], [5.347, 9.317, 7.553], [9.937, 8.491, 5.816], [5.214, 8.133, 8.668], [2.143, 9.734, 5.742], [3.558, 4.398, 12.028], [5.913, 9.262, 12.328], [3.791, 8.293, 9.468], [0.528, 3.198, 15.873], [5.153, 6.782, 7.752], [8.458, 3.424, 7.892], [5.059, 1.889, 11.973], [2.932, 2.97, 8.806], [3.808, 0.083, 10.528], [5.375, 6.476, 6.155], [8.069, 8.226, 11.952], [8.534, 5.994, 7.652], [2.809, 8.537, 11.95], [9.028, 3.075, 6.394], [6.856, 3.808, 12.008], [9.991, 5.006, 9.474], [8.937, 9.77, 5.906], [10.098, 7.353, 10.789], [9.098, 7.178, 5.28], [3.725, 9.862, 5.301], [1.899, 6.135, 6.8], [7.092, 1.714, 13.652], [8.52, 4.809, 8.762], [6.479, 8.075, 11.465], [2.922, 4.879, 6.56], [5.168, 9.394, 5.924], [10.449, 7.977, 7.271], [9.297, 7.175, 12.198], [0.84, 8.941, 5.038], [6.414, 8.309, 9.79], [1.485, 3.364, 12.767], [9.682, 3.889, 16.389], [2.101, 4.094, 11.463], [6.382, 10.398, 5.491], [2.355, 1.893, 7.753], [0.176, 0.001, 10.942], [4.324, 2.334, 9.432], [6.072, 2.731, 12.922], [8.192, 1.866, 5.697], [4.861, 1.271, 10.518], [2.261, 3.598, 5.769], [1.457, 6.944, 9.093], [8.988, 4.465, 5.542], [0.439, 6.181, 10.081], [7.225, 5.243, 11.439], [3.861, 2.354, 23.537], [5.266, 0.977, 16.447], [2.572, 4.107, 23.907], [7.838, 5.898, 19.841], [1.196, 4.105, 22.438], [0.074, 9.356, 22.141], [7.853, 5.849, 21.947], [7.848, 9.35, 21.946], [0.875, 8.967, 17.976], [3.858, 9.354, 23.538], [4.494, 7.058, 16.644], [5.327, 5.854, 22.14], [5.012, 7.604, 23.958], [4.095, 2.309, 18.776], [2.6, 9.354, 21.955], [8.446, 5.446, 16.646], [9.348, 5.456, 18.66], [3.215, 3.843, 14.038], [6.855, 6.056, 18.018], [7.818, 7.602, 23.899], [6.421, 0.558, 20.313], [1.752, 6.057, 18.054], [1.195, 7.606, 22.439], [3.416, 10.262, 18.197], [2.567, 0.604, 23.909], [5.275, 7.445, 18.469], [1.263, 7.521, 20.269], [3.864, 5.854, 23.535], [1.409, 0.518, 20.282], [6.447, 4.105, 22.432], [6.959, 4.067, 20.144], [10.258, 7.606, 23.962], [5.014, 4.104, 23.96], [2.57, 7.607, 23.911], [10.477, 2.233, 14.662], [1.647, 4.307, 20.302], [9.106, 9.354, 23.53], [2.604, 5.858, 21.954], [0.076, 2.356, 22.141], [5.322, 9.356, 22.142], [6.904, 3.982, 16.292], [9.108, 2.355, 23.531], [7.696, 9.362, 19.834], [1.141, 1.287, 13.425], [5.01, 0.605, 23.962], [8.187, 2.131, 19.805], [7.816, 0.606, 23.895], [10.257, 0.605, 23.959], [2.746, 6.046, 16.272], [8.981, 7.783, 19.71], [7.819, 4.107, 23.908], [3.527, 5.91, 14.227], [6.44, 0.606, 22.43], [7.85, 2.363, 21.947], [5.247, 0.711, 18.488], [0.079, 5.857, 22.146], [10.261, 4.103, 23.961], [8.514, 10.241, 15.216], [1.193, 0.605, 22.437], [9.108, 5.853, 23.533], [1.429, 10.298, 14.806], [1.401, 2.262, 16.933], [6.442, 7.606, 22.429], [6.499, 7.473, 20.294], [2.707, 5.957, 19.889], [6.949, 2.02, 18.169], [4.049, 4.381, 16.265], [2.602, 2.352, 21.955], [0.008, 7.179, 18.53], [5.324, 2.356, 22.142], [2.156, 9.353, 19.509], [9.648, 7.17, 16.724], [4.46, 5.533, 19.116], [1.478, 2.442, 19.263], [1.717, 7.481, 15.334], [2.93, 1.844, 14.271], [7.621, 6.327, 15.098], [5.684, 5.565, 15.122], [0.952, 1.325, 11.347], [3.681, 7.923, 19.571], [5.263, 3.59, 14.004], [10.215, 7.507, 13.454], [2.936, 0.738, 16.185], [7.868, 10.179, 13.235], [1.982, 7.105, 13.217], [5.438, 3.89, 18.071], [6.264, 9.26, 18.338], [9.866, 2.824, 19.336], [1.311, 5.561, 11.328], [7.328, 1.738, 15.978], [10.4, 8.83, 15.531], [1.573, 4.372, 15.328]]}, "structure_after_r2SCAN": {"cell_angstrom": [10.5, 10.5, 29.0], "elements": "O O O O O O O O Si O Si O O O Si O Si O O Si O Si O O Si Si Si O O O Si O O O Si O Si O O O Si O O O O O O O O Si Si Si Si O Si O O O O Si O O Si O Si O Si O O O Si Si Hf O O Hf Hf O O O O Hf O O O O O Hf O Hf O O O O Hf O O Hf O Hf O Hf O O O O O O Hf O O O O Hf Hf Hf O Hf O O Hf O O O Hf O Hf O O O Hf Hf O O Hf O Hf O O O Hf O Hf O O Gd O O O Ho O O O O Gd Gd Ho Ho O O O Gd Ho O", "tags": "00101010110110110010100000011110010101010110100010100010111100111010101121212222121221211112112121121212221122221211212211212212212211211112121111111111111111111111", "positions_angstrom": [[5.346, 7.885, 5.356], [6.791, 5.822, 5.757], [9.149, 0.094, 9.885], [0.037, 2.566, 6.572], [6.041, 6.43, 11.574], [3.437, 4.273, 7.991], [8.496, 5.625, 12.088], [1.665, 0.792, 5.604], [2.849, 9.17, 10.489], [6.42, 0.782, 10.143], [1.586, 2.216, 6.366], [7.329, 4.918, 9.812], [1.253, 9.51, 10.017], [2.336, 8.826, 7.103], [7.703, 0.374, 9.345], [1.864, 3.417, 9.913], [7.77, 0.373, 6.205], [4.191, 5.452, 5.733], [8.284, 0.032, 19.302], [1.474, 7.513, 7.579], [9.943, 10.091, 12.304], [8.383, 5.905, 6.026], [7.542, 0.557, 7.801], [5.347, 9.317, 7.553], [9.937, 8.491, 5.816], [5.214, 8.133, 8.668], [2.143, 9.734, 5.742], [3.44, 4.098, 12.017], [5.796, 9.193, 12.295], [3.782, 8.236, 9.46], [0.041, 3.015, 15.7], [5.153, 6.782, 7.752], [8.458, 3.424, 7.892], [4.946, 1.754, 11.989], [2.932, 2.97, 8.806], [3.738, 0.036, 10.424], [5.375, 6.476, 6.155], [7.974, 8.17, 11.894], [8.534, 5.994, 7.652], [2.697, 8.529, 11.927], [9.028, 3.075, 6.394], [6.637, 3.774, 12.0], [9.981, 5.017, 9.472], [8.937, 9.77, 5.906], [10.081, 7.306, 10.857], [9.098, 7.178, 5.28], [3.725, 9.862, 5.301], [1.899, 6.135, 6.8], [6.902, 1.704, 13.671], [8.52, 4.809, 8.762], [6.394, 8.026, 11.429], [2.922, 4.879, 6.56], [5.168, 9.394, 5.924], [10.449, 7.977, 7.271], [9.165, 7.102, 12.201], [0.84, 8.941, 5.038], [6.418, 8.317, 9.756], [1.215, 3.282, 12.674], [9.136, 3.638, 16.165], [1.968, 3.993, 11.434], [6.382, 10.398, 5.491], [2.355, 1.893, 7.753], [0.117, -0.103, 10.839], [4.303, 2.33, 9.442], [5.859, 2.702, 12.936], [8.192, 1.866, 5.697], [4.789, 1.219, 10.508], [2.261, 3.598, 5.769], [1.427, 6.937, 9.089], [8.988, 4.465, 5.542], [0.44, 6.171, 10.107], [7.091, 5.176, 11.416], [3.246, 2.076, 23.399], [4.898, 0.647, 16.334], [1.957, 3.829, 23.769], [7.254, 5.638, 19.705], [0.58, 3.828, 22.3], [-0.542, 9.078, 22.003], [7.238, 5.571, 21.809], [7.232, 9.073, 21.808], [0.32, 8.716, 17.884], [3.242, 9.076, 23.4], [3.965, 6.778, 16.588], [4.711, 5.577, 22.002], [4.396, 7.326, 23.821], [3.494, 1.984, 18.401], [1.984, 9.076, 21.817], [7.96, 5.225, 16.526], [8.789, 5.212, 18.536], [2.894, 3.684, 14.01], [6.305, 5.87, 17.894], [7.202, 7.325, 23.761], [5.82, 0.277, 20.191], [1.177, 5.795, 17.95], [0.579, 7.329, 22.301], [2.918, 9.941, 18.149], [1.951, 0.326, 23.771], [4.699, 7.179, 18.412], [0.67, 7.254, 20.144], [3.248, 5.576, 23.397], [0.812, 0.224, 20.161], [5.831, 3.828, 22.294], [6.363, 3.817, 20.004], [9.643, 7.329, 23.825], [4.398, 3.827, 23.822], [1.954, 7.329, 23.773], [10.124, 2.052, 14.437], [1.037, 4.048, 20.174], [8.491, 9.076, 23.392], [1.988, 5.58, 21.816], [-0.54, 2.079, 22.003], [4.707, 9.079, 22.004], [6.402, 3.808, 16.309], [8.493, 2.078, 23.393], [7.125, 9.083, 19.727], [0.895, 1.123, 13.318], [4.394, 0.328, 23.824], [7.592, 1.876, 19.724], [7.201, 0.329, 23.757], [9.641, 0.327, 23.821], [2.208, 5.79, 16.218], [8.387, 7.517, 19.572], [7.204, 3.83, 23.77], [3.056, 5.76, 14.152], [5.824, 0.328, 22.292], [7.234, 2.085, 21.809], [4.754, 0.408, 18.363], [-0.537, 5.579, 22.008], [9.645, 3.826, 23.823], [8.264, 10.108, 15.218], [0.577, 0.328, 22.299], [8.492, 5.575, 23.395], [1.113, 10.128, 14.708], [0.835, 2.079, 16.806], [5.827, 7.328, 22.291], [5.912, 7.198, 20.181], [2.123, 5.684, 19.781], [6.346, 1.805, 18.13], [3.549, 4.128, 16.123], [1.986, 2.074, 21.818], [-0.564, 6.913, 18.44], [4.708, 2.079, 22.004], [1.617, 9.081, 19.432], [9.176, 6.942, 16.599], [3.868, 5.243, 18.992], [0.857, 2.169, 19.142], [1.368, 7.372, 15.393], [2.619, 1.707, 14.213], [7.165, 6.048, 14.95], [5.199, 5.456, 15.166], [0.898, 1.225, 11.227], [3.094, 7.61, 19.502], [4.97, 3.502, 13.998], [9.999, 7.437, 13.503], [2.559, 0.665, 16.178], [7.756, 10.165, 13.213], [1.733, 7.229, 13.285], [4.879, 3.624, 17.974], [5.697, 8.973, 18.242], [9.222, 2.581, 19.146], [1.328, 5.537, 11.321], [6.968, 1.585, 15.993], [10.098, 8.713, 15.669], [1.105, 4.2, 15.24]]}, "notes_on_the_results": {"known_limit": "Where our DFT code holds a lanthanide's 4f shell in the core, it uses pslibrary's PAW files with an added f projector. That projector was set by agreement with VASP, so a repeat in VASP isn't wholly independent. "}, "run_times": ["melt and quench of 2 cells with the learned potential PET-MAD, 64 runs (164 atoms): 2,110 to 5,670 s each on 4 vCPUs (AMD EPYC, Intel Xeon).", "r²SCAN relaxation in VASP, 128 runs (164 atoms): 1,532 to 10,243 s each on 16 vCPUs (AMD EPYC, Intel Xeon).", "HSE06 single point in VASP, 4 runs (164 atoms): 1,679 to 2,540 s each on 16 vCPUs (AMD EPYC, Intel Xeon)."]}